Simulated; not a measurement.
{"formula": "TiCoRuSn", "space_group": "F-43m", "property": "altermagnetism and spin splitting", "method": {"name": "r²SCAN", "program": "dft", "known_error": "Its classing of a given order agreed with a second analysis for all 137 antiferromagnets in our tests, so it is as sure as the calculated order and structure."}, "notes": ["The values leave out spin–orbit coupling.", "The remaining notes are on the crystal's structure and ground state.", "r²SCAN puts the magnetic metals Cr, Fe and Co too low in energy beside many of their compounds, so one that has been made can seem unstable, most of all where that element is among its competing phases.", "r²SCAN can give a metal moments that are too large, or that the real one lacks, and can choose the wrong order."], "values": {"is_altermagnet": false, "largest_spin_moment_within_a_sphere_μB": 1.44}, "structure": {"cell": {"a": 6.187}, "sites": [["Ti", "4a", 0, 0, 0], ["Co", "4c", 0.25, 0.25, 0.25], ["Ru", "4d", 0.75, 0.75, 0.75], ["Sn", "4b", 0.5, 0.5, 0.5]], "relaxed_in": "r²SCAN", "starting_structure": "a calculated one from the Open Quantum Materials Database"}, "ground_state": {"method": "r²SCAN", "program": "dft", "energy_above_hull_meV_per_atom": 67, "magnetic_order": "antiferromagnetic"}, "notes_on_the_results": {"notes": ["In the calculated order, spins are opposed in 2/3 of the Co–Co pairs at 4.37 Å and in none at 6.19 Å. The real crystal's pattern can be another.", "It isn't an altermagnet, since a translation takes one spin's atoms to the other's, which makes the two spins' bands the same at every k-point. None of the orders that were searched is one."]}}